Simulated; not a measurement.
{"material": "amorphous SiO₂/largely crystalline HfO₂ with an oxide layer of 75% V and 25% Nb", "family": "dipole layers between amorphous silica and largely crystalline hafnia", "design": {"dopant": "V", "codopant": "Nb", "share": 25}, "added_cations_1e14_per_cm2": {"Nb": 1.81, "V": 5.44}, "method": "Learned potentials made this structure. NEP89 quenched the two films, and PET-MAD relaxed them, and then, with every mass set to 25 u, melted the middle of the stack at 5000 K, held it at 3200 K for 4.5 ps, cooled it to 1400 K in 9 ps and then to 100 K, and relaxed it. r²SCAN at 500 eV (PAW, Γ point, dipole correction) then relaxed it for up to 12 steps, towards 0.12 eV/Å. Atoms tagged 0 stayed where the potentials put them, and those tagged 2 moved as one body. The undoped stacks' and crystalline oxides' values were calculated beforehand in the DFT code, with the same PAW files. A threshold shift is the vacuum step of a blank, which is the same stack with a layer of HfO₂, less this stack's.", "check_against_measurements": "This method missed its check: for six elements, differences between mean shifts were 0.32 V off, where 0.25 was allowed and predicting no change gives 0.44. That supports a large change's direction, and not its size. The other quantities are unchecked. No measured shift was compared for Nb. No measured shift was compared for V.", "limits": "There is no silicon channel, gate metal or fixed charge, and the layer was put at the interface by hand. The potentials have no explicit long-range electrostatics. PET-MAD's energies favour large dipoles more than r²SCAN's do, so it probably exaggerates differences between layers. The slab's free faces can set its gap. The melt's height is fixed by an assumed volume for each oxide, which the added thickness mostly repeats.", "note": "This is one small glass. Its step scatters from glass to glass by 0.6 to 1.2 V, depending on the layer, so only the mean of many is a prediction. A state's shares are as the DFT code divides it among the atoms, and another division would give other shares.", "zero_of_the_shifts": "The blank only adds HfO₂ to HfO₂, which should shift nothing, yet its vacuum step lies 0.26 ± 0.05 V from that of the stack with no layer, for an unknown cause. So the zero of these shifts is unsure by about that much, and those from the blank were mostly more negative than the measured ones.", "threshold_shift_of_all_cells_V": {"mean": -0.271, "standard_error": 0.072, "cells": 125, "mean_from_the_stack_with_no_layer": -0.012}, "r2SCAN": {"vacuum_step_hafnia_less_silica_eV": 0.19, "slab_gap_eV": 1.311, "highest_filled_state_shares": {"Si": 0.0, "O": 0.95, "Hf": 0.05, "Nb": 0.0, "V": 0.0}, "lowest_empty_state_shares": {"Si": 0.0, "O": 0.22, "Hf": 0.02, "Nb": 0.0, "V": 0.76}, "threshold_shift_V": -1.457, "largest_force_left_eV_per_angstrom": 0.105, "dopants": {"Nb": {"effective_coordination_number": 4.43, "oxygen_bond_angstrom": 1.902, "share_of_its_oxygens_on_Si": 0.11, "share_of_its_oxygens_on_Hf": 0.67}, "V": {"effective_coordination_number": 3.85, "oxygen_bond_angstrom": 1.722, "share_of_its_oxygens_on_Si": 0.35, "share_of_its_oxygens_on_Hf": 0.35}}, "Si_O_Si_bridges": 43, "oxygens_on_one_Si": 10, "O_O_bonds": 0}, "structure_from_the_learned_potentials": {"cell_angstrom": [10.5, 10.5, 30.0], "elements": "Si O Si O O O O O O Si O O Si O O O Si O O O Si O O O Si O O O O O Si O Si Si Si Si Si Si O O O O O Si Si O O O Si O O Si O Si Si O O Si O Si O O O O Si O O O O O Si O O O O Hf O O O O Hf O O Hf O Hf Hf O O O O O Hf O Hf O Hf O Hf Hf Hf O Hf O Hf O Hf O Hf O O Hf O O Hf O Hf O O O O O O Hf Hf Hf Hf O O O O Hf O O O O O O O O O Hf O O Nb O O O O O O O O O O O V O V V O O O V O O V O V Nb O O", "tags": "1101011001111011100000001111101011110001110010010010100110011011100100011222211212221212111121121112121222112221121122111211122112222222111122121111111111111111111111111111", "positions_angstrom": [[1.196, 2.937, 14.02], [6.132, 1.368, 15.148], [9.562, 9.841, 6.552], [8.272, 6.881, 10.643], [8.583, 8.67, 5.944], [0.04, 3.954, 14.473], [1.538, 3.36, 12.493], [3.155, 3.699, 8.107], [9.185, 4.072, 5.848], [2.335, 6.71, 10.634], [9.976, 0.416, 11.756], [7.781, 7.302, 13.243], [7.601, 8.169, 9.826], [2.905, 9.26, 7.84], [2.896, 0.14, 9.761], [3.716, 3.683, 11.078], [1.886, 9.533, 9.176], [1.441, 1.63, 7.543], [7.373, 2.01, 6.027], [2.531, 6.176, 7.557], [7.741, 3.559, 6.478], [5.068, 5.57, 7.837], [2.299, 7.861, 5.617], [6.284, 1.317, 8.298], [0.694, 0.361, 12.815], [1.452, 2.894, 9.877], [8.577, 9.406, 10.112], [3.609, 6.08, 9.828], [4.639, 1.212, 11.308], [8.574, 0.166, 7.569], [5.445, 8.816, 11.974], [7.752, 3.458, 8.134], [3.366, 0.213, 11.264], [7.252, 2.326, 9.218], [9.051, 4.504, 14.213], [5.043, 2.795, 11.381], [7.122, 0.737, 7.042], [2.515, 6.272, 5.94], [0.587, 4.054, 7.563], [2.093, 0.679, 12.092], [8.562, 1.531, 9.852], [1.756, 8.064, 9.92], [2.121, 0.061, 5.639], [1.067, 1.28, 5.974], [8.787, 6.574, 12.164], [4.037, 5.784, 5.463], [10.129, 0.573, 5.64], [0.403, 10.278, 9.396], [3.575, 5.255, 8.392], [0.416, 9.106, 7.064], [8.854, 5.032, 12.657], [7.108, 8.424, 6.643], [1.469, 5.317, 10.739], [5.492, 5.781, 6.277], [1.964, 9.177, 6.514], [6.2, 8.477, 10.592], [3.934, 9.267, 11.672], [1.657, 3.068, 8.279], [7.347, 8.009, 8.203], [2.058, 3.821, 11.075], [6.158, 10.0, 12.862], [6.373, 9.893, 6.484], [10.276, 7.188, 12.433], [3.372, 8.672, 14.724], [9.522, 0.208, 10.202], [0.985, 2.749, 5.265], [1.237, 5.369, 5.392], [6.28, 3.011, 10.346], [6.233, 7.219, 6.011], [6.572, 4.59, 5.95], [0.334, 4.105, 5.962], [6.202, 3.832, 19.601], [7.274, 10.091, 17.073], [2.368, 8.2, 22.915], [0.605, 3.266, 24.73], [4.117, 7.086, 23.201], [5.862, 5.68, 22.716], [0.643, 1.574, 21.01], [2.4, 9.27, 19.175], [7.621, 0.46, 24.666], [5.838, 0.137, 20.642], [4.113, 3.27, 24.728], [0.611, 0.457, 24.672], [4.11, 1.835, 23.203], [2.532, 3.03, 14.913], [0.617, 7.083, 23.208], [7.456, 8.036, 19.509], [7.608, 3.269, 24.726], [9.095, 3.964, 18.499], [4.239, 1.601, 21.031], [9.324, 8.982, 19.331], [2.914, 5.234, 16.274], [9.359, 4.419, 24.303], [7.593, 1.633, 20.914], [5.724, 5.527, 20.624], [2.355, 0.423, 22.718], [9.381, 0.141, 20.628], [4.041, 6.841, 21.013], [7.709, 2.585, 19.053], [2.359, 4.418, 24.303], [2.404, 0.225, 20.644], [5.86, 2.951, 22.908], [0.693, 8.208, 19.494], [4.109, 5.71, 24.669], [0.607, 1.833, 23.201], [4.123, 8.518, 24.73], [6.292, 3.506, 15.641], [0.838, 6.914, 21.011], [5.862, 4.42, 24.297], [7.616, 8.519, 24.728], [5.867, 8.203, 22.906], [4.095, 8.09, 19.392], [7.402, 6.766, 21.021], [9.36, 5.679, 22.722], [2.219, 5.388, 20.54], [5.805, 1.278, 18.847], [9.37, 9.671, 24.299], [9.37, 8.201, 22.914], [4.012, 4.307, 20.798], [4.137, 9.544, 20.912], [7.554, 9.581, 20.92], [0.621, 8.516, 24.735], [1.24, 2.879, 17.111], [4.204, 2.875, 19.358], [0.726, 2.708, 19.158], [7.612, 1.835, 23.197], [5.87, 9.668, 24.298], [8.461, 6.906, 18.108], [9.48, 1.462, 19.055], [5.864, 0.426, 22.716], [7.608, 5.712, 24.675], [7.616, 7.086, 23.202], [4.113, 0.46, 24.671], [2.358, 2.947, 22.918], [9.365, 0.426, 22.711], [2.353, 5.675, 22.72], [2.252, 6.686, 18.88], [7.928, 3.41, 14.547], [4.621, 10.356, 16.589], [5.704, 6.725, 19.049], [0.611, 5.708, 24.68], [2.368, 9.668, 24.303], [2.498, 1.596, 19.174], [9.359, 2.953, 22.909], [1.662, 6.711, 16.936], [5.953, 7.935, 15.419], [0.725, 4.176, 20.411], [1.246, 6.954, 14.816], [0.653, 9.628, 20.926], [3.682, 7.803, 17.187], [5.552, 2.78, 12.942], [5.226, 7.413, 12.817], [2.446, 7.121, 12.238], [6.999, 4.798, 16.923], [0.306, 5.54, 17.212], [8.894, 5.72, 15.291], [2.74, 3.582, 16.654], [2.719, 4.067, 18.677], [1.186, 7.678, 13.337], [5.456, 1.027, 13.572], [5.806, 9.188, 19.096], [5.926, 5.329, 14.454], [0.745, 8.215, 17.338], [6.285, 6.899, 14.082], [4.418, 2.991, 16.983], [0.531, 1.449, 13.981], [4.392, 8.726, 15.951], [7.161, 2.262, 17.094], [6.149, 0.688, 17.063], [8.776, 5.388, 17.23], [3.965, 0.696, 13.913], [0.855, 9.376, 13.476]]}, "structure_after_r2SCAN": {"cell_angstrom": [10.5, 10.5, 30.0], "elements": "Si O Si O O O O O O Si O O Si O O O Si O O O Si O O O Si O O O O O Si O Si Si Si Si Si Si O O O O O Si Si O O O Si O O Si O Si Si O O Si O Si O O O O Si O O O O O Si O O O O Hf O O O O Hf O O Hf O Hf Hf O O O O O Hf O Hf O Hf O Hf Hf Hf O Hf O Hf O Hf O Hf O O Hf O O Hf O Hf O O O O O O Hf Hf Hf Hf O O O O Hf O O O O O O O O O Hf O O Nb O O O O O O O O O O O V O V V O O O V O O V O V Nb O O", "tags": "1101011001111011100000001111101011110001110010010010100110011011100100011222211212221212111121121112121222112221121122111211122112222222111122121111111111111111111111111111", "positions_angstrom": [[1.197, 2.996, 13.998], [6.236, 1.362, 15.064], [9.562, 9.841, 6.552], [8.243, 6.89, 10.591], [8.583, 8.67, 5.944], [0.064, 4.032, 14.472], [1.446, 3.42, 12.447], [3.155, 3.699, 8.107], [9.185, 4.072, 5.848], [2.34, 6.708, 10.615], [9.997, 0.458, 11.734], [7.814, 7.37, 13.179], [7.588, 8.193, 9.817], [2.905, 9.26, 7.84], [2.882, 0.16, 9.752], [3.686, 3.696, 11.07], [1.886, 9.538, 9.182], [1.441, 1.63, 7.543], [7.373, 2.01, 6.027], [2.531, 6.176, 7.557], [7.741, 3.559, 6.478], [5.068, 5.57, 7.837], [2.299, 7.861, 5.617], [6.284, 1.317, 8.298], [0.717, 0.442, 12.796], [1.437, 2.887, 9.864], [8.57, 9.425, 10.112], [3.629, 6.09, 9.816], [4.655, 1.25, 11.259], [8.574, 0.166, 7.569], [5.436, 8.863, 11.93], [7.752, 3.458, 8.134], [3.37, 0.273, 11.252], [7.245, 2.333, 9.222], [9.084, 4.566, 14.152], [5.031, 2.835, 11.366], [7.122, 0.737, 7.042], [2.515, 6.272, 5.94], [0.587, 4.054, 7.563], [2.115, 0.793, 12.074], [8.556, 1.537, 9.84], [1.763, 8.067, 9.905], [2.121, 0.061, 5.639], [1.067, 1.28, 5.974], [8.813, 6.635, 12.103], [4.037, 5.784, 5.463], [10.129, 0.573, 5.64], [0.396, 10.278, 9.378], [3.575, 5.255, 8.392], [0.416, 9.106, 7.064], [8.937, 5.105, 12.592], [7.108, 8.424, 6.643], [1.46, 5.325, 10.646], [5.492, 5.781, 6.277], [1.964, 9.177, 6.514], [6.171, 8.525, 10.534], [3.918, 9.32, 11.666], [1.657, 3.068, 8.279], [7.347, 8.009, 8.203], [2.027, 3.837, 11.052], [6.191, 10.03, 12.791], [6.373, 9.893, 6.484], [10.28, 7.324, 12.272], [3.402, 8.698, 14.646], [9.525, 0.219, 10.2], [0.985, 2.749, 5.265], [1.237, 5.369, 5.392], [6.271, 3.043, 10.324], [6.233, 7.219, 6.011], [6.572, 4.59, 5.95], [0.334, 4.105, 5.962], [6.198, 4.089, 19.514], [7.32, 10.191, 17.075], [2.316, 8.478, 22.806], [0.552, 3.545, 24.621], [4.064, 7.364, 23.093], [5.81, 5.958, 22.607], [0.562, 1.843, 20.872], [2.371, 9.565, 19.037], [7.569, 0.738, 24.558], [5.787, 0.39, 20.554], [4.06, 3.549, 24.62], [0.559, 0.736, 24.564], [4.058, 2.114, 23.095], [2.566, 3.062, 14.809], [0.564, 7.362, 23.1], [7.403, 8.278, 19.37], [7.556, 3.548, 24.617], [9.119, 4.11, 18.425], [4.198, 1.865, 20.913], [9.292, 9.173, 19.221], [2.783, 5.435, 15.894], [9.307, 4.697, 24.194], [7.544, 1.877, 20.802], [5.682, 5.787, 20.516], [2.303, 0.701, 22.61], [9.322, 0.349, 20.537], [4.004, 7.106, 20.924], [7.65, 2.798, 18.94], [2.306, 4.696, 24.195], [2.36, 0.529, 20.519], [5.808, 3.229, 22.8], [0.671, 8.471, 19.367], [4.057, 5.988, 24.561], [0.554, 2.111, 23.092], [4.071, 8.797, 24.621], [6.308, 3.559, 15.552], [0.775, 7.19, 20.902], [5.809, 4.698, 24.189], [7.564, 8.797, 24.619], [5.815, 8.481, 22.798], [4.053, 8.367, 19.313], [7.355, 7.024, 20.89], [9.307, 5.957, 22.614], [2.198, 5.698, 20.53], [5.762, 1.526, 18.74], [9.317, 9.95, 24.19], [9.318, 8.479, 22.806], [3.95, 4.562, 20.637], [4.076, 9.808, 20.82], [7.503, 9.814, 20.793], [0.569, 8.794, 24.627], [1.294, 3.166, 17.04], [4.22, 3.133, 19.218], [0.56, 2.886, 18.984], [7.56, 2.113, 23.088], [5.817, 9.946, 24.19], [8.362, 7.079, 17.968], [9.385, 1.603, 18.923], [5.812, 0.705, 22.607], [7.555, 5.99, 24.567], [7.564, 7.364, 23.094], [4.061, 0.738, 24.563], [2.306, 3.225, 22.809], [9.313, 0.704, 22.603], [2.301, 5.953, 22.611], [2.249, 6.929, 18.848], [7.957, 3.473, 14.434], [4.669, 10.444, 16.479], [5.645, 6.984, 18.948], [0.558, 5.986, 24.572], [2.316, 9.947, 24.195], [2.453, 1.956, 19.069], [9.306, 3.232, 22.801], [1.717, 6.82, 16.935], [5.983, 8.0, 15.36], [0.848, 4.423, 20.091], [1.137, 7.067, 14.708], [0.625, 9.894, 20.786], [3.702, 7.925, 17.125], [5.552, 2.828, 12.913], [5.25, 7.455, 12.76], [2.469, 7.089, 12.209], [7.034, 4.851, 16.841], [0.291, 5.728, 17.206], [8.899, 5.807, 15.206], [2.809, 3.828, 16.514], [3.062, 4.434, 18.251], [1.175, 7.742, 13.245], [5.516, 1.059, 13.526], [5.742, 9.466, 18.982], [5.958, 5.401, 14.369], [0.805, 8.355, 17.169], [6.323, 6.967, 14.024], [4.525, 3.15, 16.665], [0.509, 1.513, 13.963], [4.419, 8.805, 15.869], [7.208, 2.324, 16.982], [6.179, 0.774, 17.009], [8.772, 5.551, 17.142], [4.031, 0.711, 13.883], [0.919, 9.448, 13.411]]}, "run_times": ["melt and quench of 2 cells with the learned potential PET-MAD, 64 runs (172 atoms): 3,737 to 7,446 s each on 4 vCPUs (AMD EPYC, Intel Xeon).", "r²SCAN relaxation, 128 runs (172 atoms): 113 to 1,363 s each on 16 vCPUs (AMD EPYC, Intel Xeon).", "HSE06 single point, 4 runs (172 atoms): 660 to 1,230 s each on 16 vCPUs (AMD EPYC, Intel Xeon)."]}